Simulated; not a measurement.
{"formula": "NpBe13", "space_group": "Fm-3c", "property": "electric field gradients and quadrupole couplings", "method": {"name": "r²SCAN", "program": "dft", "known_error": "In our tests on 74 crystals, none a known magnet or with a U, 83 quadrupole couplings lay typically 10% from the measured ones, but small ones can be far off, and in four salts with nearly degenerate d orbitals Fe's Mössbauer splittings were mostly 1.6 to 3 times too large."}, "notes": ["The gradients are for atoms at rest. Vzz is the tensor's principal value of largest size. A coupling is the size of eQVzz/h, for the isotope's tabulated quadrupole moment Q (Stone, IAEA, INDC(NDS)-0833, 2021). A site's number counts its element's sites in the structure's order.", "Spin–orbit coupling is left out, which can move the gradients at and beside Np. In our tests it moved some heavy elements' by next to nothing, and Bi's in Bi₂Se₃ by over half.", "The gradients are those of the magnetic state, whose order, uneven filling of the orbitals or slight distortion can give a site a gradient or an asymmetry that the structure's symmetry forbids. Where it makes a site's atoms differ, the largest is given. An NQR line leaves out the hyperfine field of that order, which would split it.", "The remaining notes are on the crystal's structure and ground state.", "A partly filled 5f shell has several states in r²SCAN, and a calculation can end in one that is up to 0.1 eV per atom above the lowest, with another gap and another ranking of the magnetic orders. In our tests, r²SCAN's volumes for metals with moments on uranium, plutonium or americium ran from 6% too small to 15% too large.", "The ground state's moments on neptunium are the spins alone, without the orbital moments that spin–orbit coupling brings. The real moments on neptunium, and their order, may be quite different, and in many such metals they vanish.", "DFT can miss strong correlation in the 5f bands of neptunium, so the real states at the Fermi level may be quite different.", "r²SCAN can give a metal moments that are too large, or that the real one lacks, and can choose the wrong order."], "caution": "The crystal's structure or ground state is in some doubt; see the notes after the results.", "values": {"sites": {"Np": {"Vzz_1e21_V_per_m2": null}, "Be1": {"Vzz_1e21_V_per_m2": -0.05, "asymmetry": 0.0, "Vzz_axis": "along ⟨111⟩", "isotope": "9Be", "quadrupole_coupling_size_MHz": 0.064, "highest_NQR_line_MHz": 0.032}, "Be2": {"Vzz_1e21_V_per_m2": 0.14, "asymmetry": 0.04, "Vzz_axis": "towards a neighbouring Be", "isotope": "9Be", "quadrupole_coupling_size_MHz": 0.182, "highest_NQR_line_MHz": 0.091}}}, "structure": {"cell": {"a": 10.242}, "sites": [["Np", "8a", 0.25, 0.25, 0.25], ["Be", "8b", 0, 0, 0], ["Be", "96i", 0, 0.1141, 0.1761]], "relaxed_in": "r²SCAN", "starting_structure": "a calculated one from the Materials Project"}, "ground_state": {"method": "r²SCAN", "program": "dft", "energy_above_hull_meV_per_atom": 0, "magnetic_order": "antiferromagnetic"}, "notes_on_the_results": {"notes": ["In 10²¹ V/m², Vzz comes out as −0.34 (asymmetry 0.00) at Np. That isn't given as a value, since the f shell may be partly filled, and this calculation can't be relied on for which of its orbitals are filled.", "The structure's symmetry would allow no gradient at Be1, but the magnetic order, or a distortion too slight to be shown, breaks that symmetry.", "The remaining notes are on the crystal's structure and ground state.", "A distortion to a lower symmetry strains the crystal by up to 0.3% and shifts atoms by up to 0.01 Å, which is averaged out in the structure that is given."]}, "run_times": {"this_property": ["r²SCAN single point with electric field gradients, 2 runs (56 atoms, spin-polarised): 86 s (108 k-points) and 2.0 min (196 k-points) on 16 vCPUs (AMD EPYC)."]}}